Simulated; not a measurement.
{"formula": "Ti2NiRu", "space_group": "P4/mmm", "property": "optical response and colour of a metal", "method": {"name": "r²SCAN", "program": "dft", "known_error": "In our tests on 21 metals, its reflectance near 633 nm missed the measured one by 4 percentage points in the median, but by 19 to 28 in copper, TiN and AuAl₂, and in an earlier test by 38 in VN."}, "notes": ["The spectrum is that of independent particles, without local fields or spin–orbit coupling. The free electrons' damping isn't calculated, but taken as 0.1 eV. The transitions between bands are smeared by 0.1 eV, and their lifetimes, which would smooth peaks and dips, are left out.", "A reflectance is a flat surface's at normal incidence, and the colour is that of its mirror reflection in daylight. They and ε are means over polarisations. The film is free-standing and has that mean ε, and the sunlight is AM1.5G. The sphere is far smaller than the wavelength, and a value for a range is a mean over photon energy. The dip is the lowest clear local minimum from 390 to 750 nm, and its place is only rough.", "These are the figures of the magnetic order that is given, and can change much with that order. The plasma energy and colour can be far off if the moments are false.", "The lowest plasmon is taken as the first energy at which ε₁ rises through zero with an ε₂ under 2, or under 5 if that zero is sharp. The strongest peak of energy loss can lie far higher. Over 8 eV ε₁ often grazes zero, so the plasmon can be many eV wide, and another zero could have counted. Its energy hasn't been tested against measurement."], "caution": "The crystal's structure or ground state is in some doubt; see the notes after the results.", "structure": {"cell": {"a": 4.268, "c": 3.07}, "sites": [["Ti", "2e", 0, 0.5, 0.5], ["Ni", "1a", 0, 0, 0], ["Ru", "1c", 0.5, 0.5, 0]], "relaxed_in": "r²SCAN", "starting_structure": "a calculated one from the Alexandria database"}, "values": {"unscreened_plasma_energy_of_free_electrons_eV": 3.55, "least_unscreened_plasma_energy_over_polarisations_eV": 3.15, "polarisation_of_plasmon_and_onset": "along c", "lowest_plasmon_eV": 14.35, "interband_onset_eV": null, "reflectance_percent": {"450 nm": 53, "550 nm": 50, "633 nm": 46, "650 nm": 46}, "permittivity_at_633_nm": {"ε1": 12, "ε2": 17}, "dip_in_reflectance": {"wavelength_nm": 660, "reflectance_percent": 46}, "interband_ε2": {"0.5 eV": 77, "0.75 eV": 53, "1 eV": 29, "1.25 eV": 25, "1.5 eV": 21, "2 eV": 18, "3 eV": 28, "5 eV": 12}, "colour_CIELAB": {"L*": 76, "a*": -1, "b*": -4, "C*": 4}, "sunlight_absorbed_by_an_opaque_piece_percent": 45, "daylight_through_a_10_nm_film_percent": 20, "width_of_hyperbolic_range_eV": 0.0, "absorption_of_a_small_sphere_in_water_um2_per_um3": {"400 to 700 nm": 8.1, "700 to 1350 nm": 5.6}, "mean_interband_ε2_from_800_to_2500_nm": 39}, "ground_state": {"method": "r²SCAN", "program": "dft", "energy_above_hull_meV_per_atom": 54, "magnetic_order": "antiferromagnetic"}, "notes_on_the_results": {"notes": ["The free electrons' plasma energy is 3.55 eV (3.4 across c and 3.9 along c). The plasmon is given for light polarised along c, where the crystal conducts best. That polarisation's ε₁ first rises through zero at 1.35 eV, but with an ε₂ of 19 that is too damped to count as a plasmon. The lowest zero that is sharp, or has little loss, is the plasmon at 14.35 eV.", "Up to 8 eV, the mean ε₂ of the transitions between bands has a local peak of 28 at 3.2 eV. For light polarised along c, the ε₂ of the transitions between bands is already over 1 at 0.3 eV, the lowest energy that is looked at, so no onset is given. A clear window, in which it stays under 1 just above the plasmon, is looked for only where the plasmon lies under 5 eV.", "At 633 nm, depending on the polarisation, it reflects 46% across c and 47% along c, a contrast of 2 points by the unrounded values.", "The absorption of a small sphere of it in water has no strong, clear peak between 0.5 and 5 eV, but rises to 34 μm² per μm³ by 5 eV. The sphere's plasmon needs ε₁ near −3.5 and a small ε₂.", "From 1.07 eV to 1.35 eV, ε₁ is negative for one polarisation and positive for another. But to count as hyperbolic it has to be larger in size than ε₂ in both, and no such range is 0.05 eV wide. Within that stretch it comes nearest at 1.19 eV, where ε is 2.4 + 28i across c and −4.6 + 23i along c.", "The remaining notes are on the crystal's structure and ground state.", "Only some starts reach its moments, and DFT often gives such a metal moments that the real one lacks, so this one's may not be real."]}, "run_times": {"this_property": ["r²SCAN single point with independent-particle optics (8 atoms, 768 k-points, 384-point k-mesh for the optics, 136 bands, k·p interpolation between the k-points, spin-polarised): 70 s on 16 vCPUs (Intel Xeon)."]}}